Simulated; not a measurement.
{"formula": "MgNiO2", "space_group": "I4_1/amd", "property": "orbital make-up of the electronic states", "method": {"name": "r²SCAN+U (U = 2.4 eV on Ni), with Löwdin's projections of the states", "program": "our DFT code", "known_error": "In our tests on eleven compounds of Cr to Ni, VASP's U, which acts on other orbitals than our DFT code's, gave the d states 1 to 9 points more of the valence edge, in one made the lowest empty state another band's, and moved the d states' centre up by up to 0.4 eV and the anion's p down by up to 0.6 in the five where those were compared, while another choice of orbitals often changes a share by 10 to 60% of itself."}, "notes": ["Our DFT code projects the states on free atoms' orbitals, made orthogonal by Löwdin's method, and our own script averages over energy, so counts and shares are approximate.", "A shell's centre is the mean energy of the middle 80% of its filled states, over all its element's atoms, and its marks are the means around their 10% and 90% points. Its count includes its share of the bonds, so a formally empty shell has one too.", "What a shell has below the lowest energy that is counted, as in the 2s bands of N, O and F, is left out, so its count can be short.", "Energies are from the valence-band top, and states are counted down to −12 eV. A shell may have gaps between its marks, so its centre is a mean and needn't be a level. Weight in a distant band can pull a mark far out, and the centre too.", "The U lowers the filled states of the shell that it acts on and raises the empty ones, so these figures depend on its size.", "The shares of the highest filled and the lowest empty state are means over any states that are degenerate with them. Those within 0.3 eV can differ, since a flatter band nearby can outweigh that state.", "The rest of the states lies in shells that aren't named, such as most elements' outer s, or in no orbital, as between the atoms. Most metals' empty p shells aren't projected on, so their neighbours' counts and shares take in part of that weight.", "The remaining notes are on the crystal's structure and ground state.", "In our tests on oxides of divalent Mn or Ni, the gap in r²SCAN with a U was mostly too narrow, by up to 1.8 eV.", "r²SCAN+U can choose the wrong magnetic order, or give one to a crystal that really has none."], "structure": {"origin_choice": 2, "cell": {"a": 4.191, "c": 8.371}, "sites": [["Mg", "4a", 0, 0.75, 0.125], ["Ni", "4b", 0, 0.25, 0.375], ["O", "8e", 0, 0.25, 0.1244]], "relaxed_in": "r²SCAN+U (U = 2.4 eV on Ni)", "starting_structure": "a calculated one from the Alexandria database"}, "values": {"filled_shells": {"Ni 3d": {"electrons_per_atom": 8.2, "centre_eV": -2.49, "lower_mark_eV": -5.1, "upper_mark_eV": -0.7}, "O 2p": {"electrons_per_atom": 5.4, "centre_eV": -2.73, "lower_mark_eV": -5.2, "upper_mark_eV": -0.6}}, "shares_within_0.3_eV_of_the_valence_band_top_percent": {"O 2p": 68, "Ni 3d": 30, "the rest": 2}, "shares_within_0.3_eV_of_the_conduction_band_bottom_percent": {"Ni 3d": 81, "O 2p": 10, "the rest": 9}, "shares_of_the_highest_filled_state_percent": {"O 2p": 73, "Ni 3d": 25, "the rest": 2}, "shares_of_the_lowest_empty_state_percent": {"Ni 3d": 80, "O 2p": 7, "the rest": 13}}, "ground_state": {"method": "r²SCAN+U", "program": "our DFT code", "energy_above_hull_meV_per_atom": 0, "magnetic_order": "antiferromagnetic"}, "run_times": {"this_property": ["Our DFT code, r²SCAN+U single point with density of states (16 atoms, 5×5×5 k-mesh, 1,440-point k-mesh for the density of states, spin-polarised): 60 s on 16 vCPUs (AMD EPYC)."]}}